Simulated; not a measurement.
{"step": "SiI* + H* → HI* + Si*", "face": "TaSi₂(10-12)", "about": "Part of a network of reactions for the thermal atomic layer deposition of TaSi2 on itself. The slab was cut from the crystal at rev-vdW-DF2's lattice (a = 4.800, c = 6.586 Å), and is 7.6 Å thick, with its lowest 52% of atoms held and Si outermost. In rev-vdW-DF2 it had the lowest surface energy of 24 endings of 6 low-index faces that aren't polar, each in its smallest cell, at chemical potentials midway between those of the film's equilibria with its two neighbouring solids. In rev-vdW-DF2's tests of this slab with Cl, CO and an adatom, a finer k-mesh than the energies' moved an energy of adsorption by up to 0.009 eV (0.6%), a wider cell (where the site was the same) by 0.01 eV (0.7%), and more held layers by 0.06 eV (3.8%), where the percentages are of those energies' mean size.", "method": "Plane-wave PAW DFT in our DFT code. rev-vdW-DF2 made the structures and vibrations, from starts that learned potentials proposed, and r²SCAN+rVV10, optB88-vdW and RPBE are single points on those structures. optB88-vdW is close kin to rev-vdW-DF2, so their agreement shows little, and RPBE has no dispersion, so it binds large fragments too weakly. A star marks what is adsorbed. Each fragment is alone in its cell on a clean face, where a film that grows is crowded and rough. Energies are electronic, with no zero-point energy unless they say so. The slab is Ta27Si60, with its lowest 45 atoms held, in a cell of 1.53 nm² by 25 Å, with a dipole correction. Its k-mesh is 2×2 shifted for structures and 3×3 shifted for energies, which are extrapolated from a Gaussian smearing of 0.2 eV. Each energy had a search for lower electronic states. rev-vdW-DF2's also tested for a magnet, and the other methods have spin only where it found one. Wavenumbers are with the slab held still, so by the reduced mass the stretch of a bond to one of its atoms is too low, by up to about half where that atom is much the lighter. Reactants and products are each at their lowest found, and apart, from runs that aren't among those timed here. Atoms count as bonded within 1.22 times the sum of their covalent radii plus 0.1 Å, and hollows of different stacking aren't told apart.", "search": "The learned potential PET-MAD began 36 scans and 80 guesses with the bonds half made, and refined the lowest, which it also tried at 24 other places. Another learned potential climbed from 32 copies of the lowest tops. DFT tried 1 of the lowest paths, and a lower one may exist. Moves between sites and conformers are taken to be faster than the step. One calculator jumped between all these structures, which is the likely cause of any warning on its trajectory's energy.", "known_errors": ["Against 15 barriers of small molecules on Ru, Rh, Ir and NiAl, derived from measurements (three are those of functionals that match molecular beams, one of them RPBE), the mean absolute error was 0.41 eV (46% of the mean size) in rev-vdW-DF2, 0.50 (55%) in r²SCAN+rVV10, 0.35 (39%) in optB88-vdW and 0.16 (18%) in RPBE. On average rev-vdW-DF2 put the 7 from the gas 0.56 eV (77%) too low, the 5 splittings on the surface 0.29 eV (31%) too low and the 3 recombinations 0.28 eV (22%) too high. In rev-vdW-DF2, 29 differences between them of over 0.2 eV (0.87 on average) were 58% off, and 86% had the right sign. So rev-vdW-DF2 missed our pass mark (0.2 eV and 25%, with differences under 50% off and 85% right in sign). RPBE met it. Trends between faces are barely tested. No measured case had a halogen, a precursor or a large ligand, or was on Mo or a silicide.", "A random 162 steps were searched again on PET-MAD alone, about three times as hard and from another seed. In rev-vdW-DF2 its top was over 0.1 eV lower (about 14% of a typical barrier) in 24, and that much higher in 11. Only 10 of the lower ones were converged saddles that lead to the products, and those were at most 0.5 eV lower.", "As a test of the program alone, VASP made r²SCAN+rVV10 single points on the same structures for 1099 steps of smaller fragments without spin. Its barriers differed from our DFT code's by a mean 0.004 eV (0.6% of their mean size), and by at most 0.03."], "outcome": "The top is a saddle that was converged on DFT's forces, with a negative curvature along its mode. DFT relaxations from its two sides gave the structures before and after it. Those could stop at 0.05 eV/Å, so either may be a shelf and no true minimum. The saddle's mode hardly changes the reacting Si–I or I–H distance, so it's mainly another motion, such as a turn, a slide or an approach to the slab.", "top_above_the_reactants_eV": {"rev-vdW-DF2": 1.82, "r²SCAN+rVV10": 2.1, "optB88-vdW": 1.78, "RPBE": 1.73, "range": "0.37 eV, 20% of their mean size (0.32 eV without RPBE)"}, "reaction_energy_eV": {"rev-vdW-DF2": 1.37, "r²SCAN+rVV10": 1.57, "optB88-vdW": 1.25, "RPBE": 1.22, "range": "0.35 eV, 26% of their mean size (0.32 eV without RPBE)", "signs": "agree"}, "rates": {"about": "By transition-state theory, at kT/h over the highest in free energy of the top and the two sides, with no tunnelling, diffusion or count of equivalent paths. Where two fragments meet, a constant is per site, and is to be multiplied by both coverages. The adsorbate's atoms vibrate harmonically on a rigid slab, with imaginary modes and those under 50 cm⁻¹ raised to that, which understates the entropy of what is loosely bound.", "°C": [200, 300, 400], "forward": {"rev-vdW-DF2_zero_point_change_to_the_top_eV": -0.07, "rev-vdW-DF2_prefactor_over_the_top_at_300_°C_per_s": "1.0e+14", "log10_rate_constant_per_s": {"rev-vdW-DF2": [-4.8, -1.4, 0.9], "r²SCAN+rVV10": [-7.8, -3.9, -1.1], "optB88-vdW": [-4.4, -1.1, 1.3], "RPBE": [-3.8, -0.6, 1.6], "range": [4.0, 3.3, 2.7], "range_without_RPBE": [3.4, 2.8, 2.4]}}, "backward": {"rev-vdW-DF2_zero_point_change_to_the_top_eV": -0.01, "rev-vdW-DF2_prefactor_over_the_top_at_300_°C_per_s": "2.6e+13", "log10_rate_constant_per_s": {"rev-vdW-DF2": [8.6, 9.5, 10.2], "r²SCAN+rVV10": [7.7, 8.8, 9.5], "optB88-vdW": [7.8, 8.9, 9.6], "RPBE": [8.0, 9.0, 9.7], "range": [0.9, 0.7, 0.7], "range_without_RPBE": [0.9, 0.7, 0.7]}}}, "in_rev-vdW-DF2": {"apart": {"SiI*": "Si to 2 Si and 2 Ta", "H*": "H to 1 Si and 1 Ta", "HI*": "no bond to the slab", "Si*": "Si to 3 Si and 1 Ta"}, "along_the_path": {"before": {"eV_against_the_top_on_the_structures_mesh": -1.71, "parting_Si1–I2_Å": 2.48, "forming_I2–H3_Å": 3.43, "bonded": "Si to 2 Si and 2 Ta; H to 1 Si"}, "top": {"eV_against_the_top_on_the_structures_mesh": 0.0, "parting_Si1–I2_Å": 4.36, "forming_I2–H3_Å": 1.65, "bonded": "Si to 2 Si and 2 Ta"}, "after": {"eV_against_the_top_on_the_structures_mesh": -0.01, "parting_Si1–I2_Å": 4.37, "forming_I2–H3_Å": 1.67, "bonded": "Si to 2 Si and 2 Ta"}}, "at_the_top": {"bonds_to_the_slab_Å": {"Si1–Si(s)": [2.47, 2.47], "Si1–Ta(s)": [2.77, 2.87]}, "own_bonds_Å": {"I2–H3": 1.65}, "bader_charge_e": -0.16, "bader_charges_e": {"Si1": -0.13, "I2": 0.03, "H3": -0.06}, "work_function_eV": {"clean": 4.94, "with_it": 4.99}, "d_band_centre_of_the_bonded_atoms_when_clean_eV": 0.59, "largest_move_of_a_slab_atom_Å": 0.09, "wavenumbers_cm-1": "202i 6 11 35 138 178 192 204 1994", "structure_Å": "Si1 0.00 0.00 0.60; I2 -3.20 -1.49 3.16; H3 -3.38 -2.21 1.68; Ta(s) -1.79 -0.52 -1.58; Ta(s) 1.20 -1.70 -1.23; Si(s) -0.99 1.91 -0.61; Si(s) 2.11 0.78 -0.41"}}, "run_times": ["a search for a fragment's poses with the learned potential PET-MAD (89 atoms): 169 s on 16 vCPUs (AMD EPYC).", "a search for a step's saddles with the learned potential PET-MAD (90 atoms): 5,582 s on 16 vCPUs (AMD EPYC).", "rev-vdW-DF2 search for a saddle and its ends in our DFT code, with the learned potential PET-MAD choosing the steps (90 atoms): 543 s on 16 vCPUs (AMD EPYC).", "rev-vdW-DF2 relaxation of a slab in our DFT code (87 atoms): 36 s on 16 vCPUs (AMD EPYC).", "rev-vdW-DF2 single point on a slab in our DFT code, with a search for lower electronic states, 3 runs (87 to 90 atoms): 24 to 509 s each on 16 vCPUs (AMD EPYC).", "r²SCAN+rVV10 single point on a slab in our DFT code, with a search for lower electronic states, 2 runs (87 to 90 atoms): 135 to 299 s each on 16 vCPUs (AMD EPYC, Intel Xeon).", "optB88-vdW single point on a slab in our DFT code, with a search for lower electronic states, 2 runs (87 to 90 atoms): 43 to 130 s each on 16 vCPUs (AMD EPYC).", "RPBE single point on a slab in our DFT code, with a search for lower electronic states, 2 runs (87 to 90 atoms): 48 to 66 s each on 16 vCPUs (AMD EPYC).", "searches for saddles and their ends with a learned potential, and not DFT (90 atoms): 38 s on one shared H100.", "rev-vdW-DF2 force constants of an adsorbate by finite differences in our DFT code (90 atoms): 395 s on 16 vCPUs (AMD EPYC)."]}